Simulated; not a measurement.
{"material": "amorphous Zn₀.₉Ti₀.₁O₁.₁ on monolayer MoS₂", "family": "amorphous insulators on monolayer channels", "design": {"channel": "MoS2", "host": "Zn", "guest": "Ti", "share": 0.1, "nitrogen": 0}, "what": "one cell of amorphous Zn₀.₉Ti₀.₁O₁.₁", "formula": "Ti6Zn58O70", "method": "Quenched from the melt with the learned potential PET-MAD, which also gave the vibrations, and relaxed with its cell in r²SCAN (our DFT code). The gap with vibrations is from one snapshot, so its difference from the gap at rest is noisy. A gap is at Γ. It passes over one filled level for every 20 anions, and up to as many empty ones that are spread over fewer than ten atoms. The optical permittivity is from r²SCAN in VASP.", "check_against_measurements": {"summary": "This method failed its check, against 20 barriers for holes by photoemission on MoS₂ and WS₂ of one or more layers. A change of insulator was 1.31 eV off (root mean square), where 0.5 was allowed and predicting no change gives 1.28. The values were 1.0 eV off, and the worst, one each of TiO₂ and ZnO, 2.5 eV. Three changes of channel on silica were 0.95 eV off, against 0.57. Six conduction edges by internal photoemission were from 0.4 eV too low to 1.4 eV too high. These figures are from before hydrogen was tethered to the anions in the melt. The channel's gap, which the barrier for electrons subtracts, is unchecked, as are the density, the permittivity and the bonds.", "properties": {}}, "caveats": ["By our own rule, a cell is partly crystallised if its cations' strongest Bragg peak is over half a perfect crystal's. Glassy ones have 0.15 to 0.4 of it, and some lie between.", "The hybrid's gaps of these glasses can miss those of real films by about 2 eV either way. Silica's is 9.9 eV against a measured 8.9 (Afanas'ev and Stesmans, 2000)."], "quench_ps": 15.3, "partly_crystallised": false, "density_g_cm3": 5.112, "optical_permittivity_zz": 3.967, "gap_ev": {"r2scan": 1.722, "hse06": 2.925, "dielectric_dependent_pbe0": 3.67, "dielectric_dependent_pbe0_with_vibrations": 3.399}, "cations": {"Ti": {"anions_around": 4.5, "median_bond_angstrom": 1.844}, "Zn": {"anions_around": 3.948, "median_bond_angstrom": 1.982}}, "largest_force_left_ev_angstrom": 0.031, "structure_from_learned_potential": {"lattice_angstrom": [[11.956, 0.0, 0.0], [0.0, 11.956, 0.0], [0.0, 0.0, 11.956]], "sites_fractional": [["Zn", 0.9953, 0.5394, 0.4117], ["Zn", 0.9685, 0.341, 0.9833], ["O", 0.17, 0.5343, 0.8847], ["O", 0.2654, 0.8343, 0.1093], ["O", 0.0946, 0.1407, 0.7881], ["O", 0.14, 0.5638, 0.4824], ["Zn", 0.8658, 0.759, 0.4834], ["Zn", 0.2167, 0.974, 0.0553], ["Zn", 0.5408, 0.1013, 0.1269], ["O", 0.6265, 0.6639, 0.9098], ["O", 0.2086, 0.1509, 0.553], ["Zn", 0.3345, 0.1201, 0.2262], ["O", 0.0463, 0.0371, 0.4239], ["Zn", 0.7592, 0.7037, 0.3031], ["Zn", 0.3621, 0.3079, 0.0397], ["O", 0.9153, 0.4081, 0.3893], ["Zn", 0.4851, 0.7221, 0.9643], ["O", 0.3129, 0.3835, 0.4607], ["Zn", 0.4855, 0.9955, 0.3805], ["O", 0.863, 0.0355, 0.2134], ["O", 0.7783, 0.6618, 0.1482], ["O", 0.1248, 0.3468, 0.0134], ["O", 0.0233, 0.7922, 0.4906], ["Zn", 0.6167, 0.2062, 0.9315], ["O", 0.7607, 0.2811, 0.6507], ["O", 0.4286, 0.8733, 0.28], ["O", 0.5878, 0.4349, 0.5327], ["Zn", 0.1765, 0.4971, 0.0636], ["Zn", 0.0347, 0.765, 0.3186], ["O", 0.39, 0.0444, 0.0907], ["O", 0.8042, 0.8574, 0.0052], ["Zn", 0.6617, 0.7428, 0.7591], ["Ti", 0.9502, 0.1045, 0.3213], ["O", 0.2649, 0.515, 0.252], ["O", 0.5138, 0.8818, 0.9801], ["Zn", 0.6995, 0.9613, 0.4946], ["Zn", 0.7078, 0.1583, 0.3122], ["Zn", 0.6088, 0.4951, 0.8902], ["Zn", 0.7678, 0.6978, 0.9771], ["O", 0.4912, 0.4128, 0.8179], ["Zn", 0.4716, 0.4349, 0.6488], ["O", 0.9734, 0.2183, 0.5905], ["Zn", 0.1261, 0.2265, 0.1294], ["Zn", 0.9279, 0.5877, 0.1127], ["O", 0.27, 0.9843, 0.8822], ["Zn", 0.5215, 0.5096, 0.4025], ["Zn", 0.6179, 0.7416, 0.5072], ["Zn", 0.4284, 0.8791, 0.1188], ["O", 0.1064, 0.888, 0.6651], ["Zn", 0.8812, 0.635, 0.6837], ["O", 0.4839, 0.4285, 0.2653], ["Zn", 0.4039, 0.5363, 0.1583], ["Zn", 0.6316, 0.6048, 0.1314], ["Ti", 0.1088, 0.212, 0.6555], ["O", 0.939, 0.4101, 0.8377], ["Ti", 0.1228, 0.7472, 0.6079], ["O", 0.8724, 0.4765, 0.6296], ["O", 0.6723, 0.9218, 0.7851], ["O", 0.4872, 0.6749, 0.1362], ["Zn", 0.38, 0.8281, 0.532], ["O", 0.2824, 0.266, 0.1823], ["O", 0.8336, 0.1576, 0.4081], ["O", 0.0104, 0.2209, 0.2478], ["Zn", 0.2201, 0.1385, 0.8956], ["O", 0.6686, 0.0785, 0.0257], ["Zn", 0.6, 0.043, 0.7122], ["Zn", 0.3583, 0.5011, 0.8643], ["Zn", 0.9883, 0.0906, 0.9209], ["Ti", 0.2144, 0.0468, 0.4236], ["O", 0.2058, 0.0254, 0.2679], ["O", 0.154, 0.3531, 0.6886], ["Zn", 0.9101, 0.3536, 0.5351], ["Zn", 0.4254, 0.0048, 0.9158], ["O", 0.7625, 0.6725, 0.5683], ["Zn", 0.4357, 0.2563, 0.7909], ["O", 0.7386, 0.2728, 0.1946], ["O", 0.0219, 0.8454, 0.1839], ["O", 0.3642, 0.1168, 0.3947], ["Zn", 0.0034, 0.9509, 0.5546], ["Zn", 0.8008, 0.1375, 0.0971], ["O", 0.5764, 0.0864, 0.2833], ["O", 0.9128, 0.6607, 0.3489], ["O", 0.3064, 0.2707, 0.8853], ["O", 0.0485, 0.6561, 0.7033], ["Zn", 0.4879, 0.7284, 0.3036], ["Zn", 0.8348, 0.9202, 0.7468], ["Ti", 0.8032, 0.3866, 0.7648], ["Zn", 0.7096, 0.5222, 0.5889], ["O", 0.2776, 0.7372, 0.615], ["O", 0.5144, 0.2517, 0.0581], ["O", 0.3974, 0.6338, 0.4137], ["Zn", 0.5841, 0.3478, 0.1688], ["Zn", 0.3517, 0.2348, 0.512], ["O", 0.8285, 0.7563, 0.7759], ["O", 0.1952, 0.7318, 0.3285], ["Zn", 0.6709, 0.9335, 0.9507], ["O", 0.523, 0.8879, 0.4995], ["Zn", 0.2193, 0.6919, 0.8821], ["O", 0.7132, 0.5075, 0.7621], ["O", 0.5152, 0.1161, 0.8303], ["Zn", 0.4017, 0.6624, 0.6956], ["Zn", 0.0132, 0.5589, 0.8481], ["O", 0.3376, 0.5121, 0.686], ["O", 0.2603, 0.9168, 0.4667], ["O", 0.34, 0.4704, 0.0275], ["O", 0.9025, 0.1969, 0.9943], ["Zn", 0.3233, 0.3659, 0.3025], ["O", 0.6288, 0.4659, 0.0553], ["Zn", 0.2258, 0.4572, 0.5825], ["O", 0.7472, 0.8412, 0.4059], ["Zn", 0.8849, 0.895, 0.1331], ["Zn", 0.2603, 0.8684, 0.2751], ["O", 0.549, 0.6999, 0.6524], ["O", 0.1112, 0.7943, 0.9232], ["Zn", 0.1733, 0.371, 0.852], ["Zn", 0.6133, 0.263, 0.5842], ["Zn", 0.1302, 0.9268, 0.818], ["O", 0.6488, 0.0962, 0.5686], ["O", 0.9179, 0.6383, 0.9525], ["O", 0.9624, 0.9535, 0.8464], ["O", 0.3735, 0.6706, 0.8617], ["O", 0.8504, 0.9791, 0.596], ["O", 0.7233, 0.3197, 0.8894], ["O", 0.6157, 0.6468, 0.3614], ["O", 0.8967, 0.4262, 0.1086], ["Zn", 0.7633, 0.378, 0.0367], ["Zn", 0.8245, 0.1405, 0.5823], ["O", 0.125, 0.0986, 0.0273], ["Zn", 0.9437, 0.7967, 0.9021], ["Zn", 0.8898, 0.3443, 0.2482], ["Ti", 0.2527, 0.6021, 0.3747], ["O", 0.4591, 0.2623, 0.6297], ["Zn", 0.1219, 0.7551, 0.0896], ["O", 0.0848, 0.6063, 0.1316]]}, "structure_after_r2scan": {"lattice_angstrom": [[12.23, -0.121, 0.008], [-0.121, 12.446, -0.134], [0.008, -0.134, 11.097]], "sites_fractional": [["Zn", 0.9852, 0.5539, 0.4579], ["Zn", 0.9675, 0.32, 0.9782], ["O", 0.1569, 0.5199, 0.8687], ["O", 0.2536, 0.8544, 0.1583], ["O", 0.0908, 0.1402, 0.7853], ["O", 0.145, 0.5315, 0.4667], ["Zn", 0.8607, 0.7525, 0.5042], ["Zn", 0.1392, 0.9632, 0.1345], ["Zn", 0.5357, 0.1093, 0.1509], ["O", 0.6204, 0.6658, 0.909], ["O", 0.2121, 0.1563, 0.5559], ["Zn", 0.3129, 0.12, 0.2113], ["O", 0.0376, 0.0465, 0.4474], ["Zn", 0.7758, 0.65, 0.2911], ["Zn", 0.3684, 0.3035, 0.0326], ["O", 0.8723, 0.4304, 0.4088], ["Zn", 0.4738, 0.7273, 0.9548], ["O", 0.3269, 0.3675, 0.4609], ["Zn", 0.4809, 0.0057, 0.4102], ["O", 0.8995, 0.0377, 0.1885], ["O", 0.7875, 0.629, 0.1218], ["O", 0.1197, 0.3409, 0.0154], ["O", 0.0097, 0.8124, 0.5027], ["Zn", 0.6161, 0.1927, 0.942], ["O", 0.7702, 0.3061, 0.6289], ["O", 0.4418, 0.8682, 0.3082], ["O", 0.5961, 0.4203, 0.4982], ["Zn", 0.1719, 0.4904, 0.0633], ["Zn", 0.0284, 0.7728, 0.3217], ["O", 0.397, 0.0457, 0.0935], ["O", 0.7619, 0.8416, 0.0384], ["Zn", 0.6405, 0.7708, 0.7631], ["Ti", 0.965, 0.1103, 0.313], ["O", 0.2606, 0.5114, 0.2295], ["O", 0.4951, 0.8796, 0.9852], ["Zn", 0.728, 0.9725, 0.5266], ["Zn", 0.7077, 0.1659, 0.3225], ["Zn", 0.6034, 0.5058, 0.875], ["Zn", 0.7844, 0.7094, 0.9487], ["O", 0.4982, 0.4115, 0.7968], ["Zn", 0.4701, 0.4226, 0.6149], ["O", 0.9775, 0.2362, 0.5795], ["Zn", 0.1238, 0.22, 0.1268], ["Zn", 0.9363, 0.5764, 0.0736], ["O", 0.3081, 0.9918, 0.807], ["Zn", 0.5146, 0.5134, 0.3891], ["Zn", 0.6344, 0.7183, 0.5066], ["Zn", 0.4085, 0.8921, 0.1331], ["O", 0.1093, 0.9129, 0.6948], ["Zn", 0.8278, 0.6124, 0.7067], ["O", 0.4718, 0.4287, 0.2497], ["Zn", 0.408, 0.5301, 0.1339], ["Zn", 0.6314, 0.6202, 0.0974], ["Ti", 0.1064, 0.2187, 0.6535], ["O", 0.9341, 0.3822, 0.8215], ["Ti", 0.1333, 0.7898, 0.6097], ["O", 0.9476, 0.519, 0.6294], ["O", 0.6604, 0.9295, 0.7946], ["O", 0.4821, 0.6686, 0.1273], ["Zn", 0.3405, 0.9244, 0.6349], ["O", 0.2779, 0.2639, 0.1736], ["O", 0.8409, 0.1436, 0.4003], ["O", 0.0026, 0.2403, 0.2497], ["Zn", 0.23, 0.1208, 0.8764], ["O", 0.6658, 0.0765, 0.0477], ["Zn", 0.576, 0.0328, 0.6964], ["Zn", 0.3715, 0.5049, 0.8401], ["Zn", 0.0017, 0.0689, 0.914], ["Ti", 0.1935, 0.0555, 0.4275], ["O", 0.1526, 0.0761, 0.2643], ["O", 0.1613, 0.3509, 0.6885], ["Zn", 0.9207, 0.3745, 0.5663], ["Zn", 0.4318, 0.0116, 0.9183], ["O", 0.7635, 0.6274, 0.5446], ["Zn", 0.4468, 0.2556, 0.7849], ["O", 0.7349, 0.2806, 0.2032], ["O", 0.0267, 0.8498, 0.1733], ["O", 0.3453, 0.0997, 0.3814], ["Zn", 0.9953, 0.9611, 0.5831], ["Zn", 0.8072, 0.1352, 0.0897], ["O", 0.5731, 0.0988, 0.3158], ["O", 0.9191, 0.6625, 0.3581], ["O", 0.31, 0.2536, 0.873], ["O", 0.0827, 0.6953, 0.716], ["Zn", 0.491, 0.7226, 0.2989], ["Zn", 0.8224, 0.9222, 0.7866], ["Ti", 0.7918, 0.3655, 0.7844], ["Zn", 0.7385, 0.4836, 0.4868], ["O", 0.2833, 0.7763, 0.6325], ["O", 0.5117, 0.247, 0.0665], ["O", 0.3931, 0.6219, 0.4023], ["Zn", 0.5845, 0.3502, 0.1717], ["Zn", 0.3593, 0.2206, 0.4982], ["O", 0.8069, 0.7607, 0.7617], ["O", 0.182, 0.7228, 0.351], ["Zn", 0.6517, 0.9302, 0.9777], ["O", 0.4726, 0.9789, 0.5779], ["Zn", 0.2079, 0.6653, 0.8427], ["O", 0.7383, 0.498, 0.78], ["O", 0.5172, 0.1207, 0.83], ["Zn", 0.3975, 0.6726, 0.6634], ["Zn", 0.0159, 0.5256, 0.7916], ["O", 0.3523, 0.5196, 0.6584], ["O", 0.2294, 0.924, 0.4738], ["O", 0.3354, 0.4563, 0.002], ["O", 0.9102, 0.1775, 0.9759], ["Zn", 0.3207, 0.3698, 0.2917], ["O", 0.6202, 0.4678, 0.05], ["Zn", 0.2319, 0.445, 0.5745], ["O", 0.7354, 0.8373, 0.4629], ["Zn", 0.8976, 0.8993, 0.089], ["Zn", 0.2842, 0.8427, 0.3341], ["O", 0.5432, 0.7206, 0.6414], ["O", 0.1416, 0.7856, 0.9321], ["Zn", 0.1947, 0.3651, 0.8616], ["Zn", 0.6229, 0.2596, 0.5657], ["Zn", 0.1883, 0.9056, 0.851], ["O", 0.6732, 0.1091, 0.5746], ["O", 0.9236, 0.6304, 0.9033], ["O", 0.945, 0.9214, 0.9028], ["O", 0.3667, 0.6649, 0.8493], ["O", 0.8584, 0.0049, 0.6413], ["O", 0.722, 0.3014, 0.9077], ["O", 0.6218, 0.6398, 0.344], ["O", 0.9015, 0.421, 0.1001], ["Zn", 0.7565, 0.3981, 0.0517], ["Zn", 0.8369, 0.1544, 0.5851], ["O", 0.1406, 0.0761, 0.0165], ["Zn", 0.9901, 0.7695, 0.8581], ["Zn", 0.8872, 0.3503, 0.2577], ["Ti", 0.2465, 0.5941, 0.3658], ["O", 0.4725, 0.2575, 0.6118], ["Zn", 0.1426, 0.7452, 0.1032], ["O", 0.0831, 0.6065, 0.1209]]}, "run_times": ["r²SCAN and HSE06 on the channel in our DFT code, 2 runs (3 to 12 atoms): 8 to 30 s each on 16 vCPUs (AMD EPYC, Intel Xeon).", "melt, quench and vibrations of the glass with PET-MAD, 6 runs (134 atoms): 3,195 to 3,720 s each on 4 vCPUs (AMD EPYC).", "r²SCAN relaxation of the glass in our DFT code, 6 runs (134 atoms): 201 to 1,244 s each on 16 vCPUs (AMD EPYC).", "levels of the glass in our DFT code, once with HSE06 and twice with dielectric-dependent PBE0, 6 runs (134 atoms): 561 to 861 s each on 16 vCPUs (AMD EPYC).", "melt and quench of the film with PET-MAD, 16 runs (159 atoms): 2,853 to 3,255 s each on 4 vCPUs (AMD EPYC).", "relaxation of the sheet on the film with PET-MAD and D3, 16 runs (195 atoms): 641 to 997 s each on 4 vCPUs (AMD EPYC).", "r²SCAN+rVV10 relaxation of the stack in our DFT code, 16 runs (195 atoms): 71 to 270 s each on 16 vCPUs (AMD EPYC, Intel Xeon)."]}